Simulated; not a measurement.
{"formula": "PdPtCuSb", "space_group": "F-43m", "property": "Bader charges", "method": {"name": "r²SCAN, with Bader's analysis of the density", "program": "our DFT code", "known_error": "In our tests on over 100 crystals, our DFT code's and VASP's mean charges of an element differed by 0.01 e in the median, and by about 0.3 e at most, in perchlorates, where our DFT code's match a calculation with all the electrons."}, "notes": ["A Bader charge is not an oxidation state: in a salt it's usually smaller, and in an alloy it also counts how the atoms share the space.", "Our own script averages the atoms' charges, and gives any maximum of the density on a bond between two like atoms of a non-metal or metalloid to those atoms.", "Electrons between the atoms, as in an electride, count as an atom's unless the density has a maximum there.", "The values leave out spin–orbit coupling."], "values": {"mean_charges_e": {"Pd": -0.27, "Pt": -0.75, "Cu": 0.31, "Sb": 0.71}, "mean_basin_volumes_Å3": {"Pd": 16.1, "Pt": 19.2, "Cu": 11.5, "Sb": 16.6}}, "structure": {"cell": {"a": 6.334}, "sites": [["Pd", "4a", 0, 0, 0], ["Pt", "4b", 0.5, 0.5, 0.5], ["Cu", "4c", 0.25, 0.25, 0.25], ["Sb", "4d", 0.75, 0.75, 0.75]], "relaxed_in": "r²SCAN", "starting_structure": "a calculated one from the Alexandria database"}, "ground_state": {"method": "r²SCAN", "program": "our DFT code", "energy_above_hull_meV_per_atom": 117, "magnetic_order": "none"}, "run_times": {"this_property": ["Our DFT code, r²SCAN single point with Bader charges (4 atoms, 15×15×15 k-mesh): 26 s on 4 vCPUs (Intel Xeon)."]}}